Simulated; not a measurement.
{"formula": "Sc2ZrF11", "space_group": "Ibam", "property": "relaxed structure and formation energy", "method": {"name": "r²SCAN", "program": "dft", "known_error": "On oxides and halides in our tests, it missed measured formation enthalpies by 0.07 eV per atom and volumes by 1% on average. Its competing phases and elements may have used any of our builds. Put on one zero, their energies agreed within 0.13 meV per atom in nine of ten, but about one magnetic run in fifty ended in another state."}, "notes": ["The hull is built from a list of measured and predicted phases of these elements, in the same method. Most of those were relaxed by a learned potential and then loosely by DFT, which in a few left the potential's cell as it was.", "In our tests the cohesive energies of 22 transition metals missed by 0.4 eV per atom on average, and a compound carries its elements' errors in proportion.", "A label such as F1 counts that element's sites, in the structure's order.", "The formation energy is relative to hcp Sc (ferromagnetic in r²SCAN, unlike the real metal; the moments lower that metal by about 40 meV per Sc atom), ω-Zr (lower in r²SCAN than its usual form) and F₂ molecules.", "Our list of phases has no other structure of this formula, so none was compared.", "Where the moments lie on non-metals, the gap in r²SCAN can be far narrower than a hybrid functional's.", "r²SCAN can choose the wrong magnetic order, or give one to a crystal that really has none."], "caution": "Some of these results are doubtful; see the notes after them.", "structure": {"cell": {"a": 7.663, "b": 9.614, "c": 10.229}, "sites": [["Sc", "8j", 0.1611, 0.3062, 0], ["Zr", "4a", 0, 0, 0.25], ["F", "4d", 0.5, 0, 0], ["F", "8j", 0.1096, 0.6938, 0], ["F", "16k", 0.101, 0.1694, 0.1437], ["F", "16k", 0.2098, 0.0763, 0.3657]], "relaxed_in": "r²SCAN", "before_relaxation": {"source": "a calculated one from the Alexandria database", "space_group": "Ibam", "cell": {"a": 7.77, "b": 9.684, "c": 10.358}, "sites": [["Sc", "8j", 0.1584, 0.3086, 0], ["Zr", "4a", 0, 0, 0.25], ["F", "4d", 0.5, 0, 0], ["F", "8j", 0.1112, 0.6965, 0], ["F", "16k", 0.1002, 0.1701, 0.143], ["F", "16k", 0.2108, 0.0765, 0.3652]]}}, "values": {"formation_energy_eV_per_atom": -3.813, "energy_above_hull_meV_per_atom": 70, "cohesive_energy_eV_per_atom": 5.49, "band_gap_eV": 1.18, "gap_is_direct": false, "least_direct_gap_eV": 1.19, "density_g_per_cm3": 3.44, "volume_Å3_per_atom": 13.46, "magnetic_order": "ferromagnetic", "kind_of_order_is_decided_in_this_method": false, "net_moment_μB_per_formula_unit": 1.0, "dimensions_of_bonding": 3, "is_polar": false, "nearest_neighbours_Å": {"Sc–F": 2.03, "F–F": 2.04, "Zr–F": 2.11}, "neighbours": {"Sc": "7 F at 2.03 to 2.23 Å", "Zr": "8 F (4 at 2.11 and 4 at 2.13 Å) [ZrF₈ square antiprism]", "F1": "2 F at 2.04 Å and 2 Sc at 2.23 Å", "F2": "1 F at 2.04 Å and 2 Sc at 2.06 and 2.07 Å", "F3": "1 Sc at 2.03 Å and 1 Zr at 2.11 Å (Sc–F–Zr 164°)", "F4": "1 Sc at 2.04 Å and 1 Zr at 2.13 Å (Sc–F–Zr 159°)"}, "shortest_distances_of_other_pairs_Å": {"Sc–Sc": 3.98}, "lowest_mixture_of_other_formulas": [{"formula": "ScF3", "space_group": "Pm-3m", "share_of_atoms": 0.476, "formation_energy_eV_per_atom": -4.256, "structure_is_from": "the Materials Project"}, {"formula": "ScZr3F15", "space_group": "R-3c", "share_of_atoms": 0.452, "formation_energy_eV_per_atom": -4.095, "structure_is_by_analogy": true}, {"formula": "F2", "space_group": "C2/c", "share_of_atoms": 0.071, "formation_energy_eV_per_atom": -0.048, "structure_is_from": "the Materials Project"}], "energy_above_that_mixture_meV_per_atom": 70}, "notes_on_the_results": {"notes": ["DFT reaches this structure both by itself and after a learned potential has taken the relaxation's first steps. No distortion of lower symmetry was looked for, except any that an order of spins or orbitals brings, so the crystal may be unstable against one.", "The lowest orders that were compared lie within 1 meV per magnetic atom of each other, so in this method the crystal would order only below about 10 K, if at all, unless other pairs of spins couple more strongly.", "Through its 7 F, Sc shares corners with 3 Sc and 4 Zr. Through its 8 F, Zr shares corners with 8 Sc.", "The magnetic order is undecided, since the lowest states are too close to rank with confidence.", "The band gap is indirect, from the zone-boundary point k = (0, 0, 1) to Γ. Both edges of the gap belong to the minority spin. The least direct gap within one spin lies at the zone-boundary point k = (0, 0, 1). Here k is in the reciprocal axes of the conventional cell."]}, "run_times": {"relaxation_and_ground_state": ["The learned potential PET-MAD, first guess at the structure, which DFT may not use (28 atoms): 17 s on 4 vCPUs (AMD EPYC).", "r²SCAN single point, 6 runs (28 atoms): from 10 s (3×3×3 k-mesh, light settings) to 22 s (3×3×3 k-mesh, spin-polarised) on 4 vCPUs (AMD EPYC), summing to 1.8 min.", "r²SCAN single point, 8 runs (spin-polarised): from 7 s (28 atoms, 3×3×3 k-mesh, light settings) to 31 s (56 atoms, 48 k-points) on 16 vCPUs (AMD EPYC), summing to 1.9 min.", "r²SCAN relaxation, 2 runs (28 atoms, spin-polarised): 7 s (3×3×3 k-mesh, 5 steps) and 42 s (96 k-points, 11 steps) on 16 vCPUs (AMD EPYC).", "r²SCAN single point with band energies, 2 runs (28 atoms, 96 k-points, spin-polarised): 18 s (bands at 22 k-points) and 26 s (bands at 45 k-points) on 16 vCPUs (AMD EPYC).", "Together these used 64 vCPU-minutes."]}}